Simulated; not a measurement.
{"formula": "Pd6In5Ga", "space_group": "Cmmm", "property": "orbital make-up of the electronic states", "method": {"name": "r²SCAN, with Löwdin's projections of the states", "program": "our DFT code", "known_error": "In our tests on 61 crystals, our DFT code and VASP agreed within 0.05 eV on a centre and 1 point on a share nine times in ten, but another choice of orbitals often changes a share by 10 to 60% of itself, and typically moves a centre by 0.1 eV, or by 0.3 for an early metal's d and 0.7 for a metal's p."}, "notes": ["Our DFT code projects the states on free atoms' orbitals, made orthogonal by Löwdin's method, and our own script averages over energy, so counts and shares are approximate.", "A shell's centre is the mean energy of the middle 80% of its filled states, over all its element's atoms, and its marks are the means around their 10% and 90% points. Its count includes its share of the bonds, so a formally empty shell has one too.", "Energies are from the Fermi level, and states are counted down to −12 eV, or −17 for In 5s, In 5p, Ga 4s and Ga 4p. A shell may have gaps between its marks, so its centre is a mean and needn't be a level. Weight in a distant band can pull a mark far out, and the centre too.", "Densities of states are of both spins, and are converged to about 5%, except beside narrow peaks and in dips. Those at the Fermi level are averaged over about 0.1 eV, so beside a steep edge they take in its tail.", "The rest of the states lies in shells that aren't named, such as most elements' outer s, or in no orbital, as between the atoms. Most metals' empty p shells aren't projected on, so their neighbours' counts and shares take in part of that weight.", "These states are calculated without spin–orbit coupling, which would split In 5p."], "values": {"filled_shells": {"Pd 4d": {"electrons_per_atom": 9.4, "centre_eV": -3.4, "lower_mark_eV": -5.0, "upper_mark_eV": -2.0}, "In 5s": {"electrons_per_atom": 1.0, "centre_eV": -6.83, "lower_mark_eV": -9.1, "upper_mark_eV": -2.4}, "In 5p": {"electrons_per_atom": 2.1, "centre_eV": -3.95, "lower_mark_eV": -7.9, "upper_mark_eV": -0.7}, "Ga 4s": {"electrons_per_atom": 1.1, "centre_eV": -7.45, "lower_mark_eV": -9.4, "upper_mark_eV": -2.5}, "Ga 4p": {"electrons_per_atom": 2.1, "centre_eV": -4.0, "lower_mark_eV": -7.5, "upper_mark_eV": -0.7}}, "states_at_the_fermi_level_per_eV_per_atom": 0.28, "mean_states_per_eV_per_atom_in_ranges_from_the_fermi_level": {"−1.5 to 0 eV": 0.42, "−0.3 to 0 eV": 0.3, "0 to 0.3 eV": 0.31, "0 to 1.5 eV": 0.25}, "shares_at_the_fermi_level_percent": {"In 5p": 39, "Pd 4d": 32, "In 5s": 10, "Ga 4p": 8, "Ga 4s": 3, "the rest": 8}, "states_at_the_fermi_level_per_eV_per_atom_of_its_element": {"Pd 4d": 0.18, "In 5s": 0.07, "In 5p": 0.26, "Ga 4s": 0.095, "Ga 4p": 0.26}}, "structure": {"cell": {"a": 4.559, "b": 13.765, "c": 6.507}, "sites": [["Pd", "4k", 0, 0, 0.2665], ["Pd", "8n", 0, 0.3458, 0.2597], ["In", "2b", 0.5, 0, 0], ["In", "4i", 0, 0.1697, 0], ["In", "4j", 0, 0.1709, 0.5], ["Ga", "2c", 0.5, 0, 0.5]], "relaxed_in": "r²SCAN", "starting_structure": "a calculated one from the Alexandria database"}, "ground_state": {"method": "r²SCAN", "program": "our DFT code", "energy_above_hull_meV_per_atom": 31, "magnetic_order": "none"}, "notes_on_the_results": {"notes": ["Within 1.5 eV of the Fermi level the density of states, per eV and atom and averaged over about 0.1 eV, is highest (0.65) at −1.20 eV. It stays above half of that from −1.38 to −0.28 eV. Within 1.5 eV of the Fermi level it is lowest (0.20) at +0.95 eV."]}, "run_times": {"this_property": ["Our DFT code, r²SCAN single point with density of states (12 atoms, 384 k-points, 2,250-point k-mesh for the density of states): 58 s on 16 vCPUs (AMD EPYC)."]}}